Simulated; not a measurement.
{"fragment": "SiH2Cl2", "formula": "SiH2Cl2", "covered_by": "iPr-amd*, 2 in the cell, or 1.3 a nm²", "abbreviations": {"iPr-amd": "N,N'-diisopropylacetamidinate, C8H17N2"}, "face": "CoSi(100)", "about": "Part of a network of reactions for the thermal atomic layer deposition of CoSi on itself. The slab was cut from the crystal at rev-vdW-DF2's lattice (a = 4.419 Å), and is 7.5 Å thick, with its lowest 50% of atoms held and Co and Si outermost. In rev-vdW-DF2 it had the lowest surface energy, by only 1 to 3%, of 29 endings of 6 low-index faces that aren't polar, each in its smallest cell, at chemical potentials midway between those of the film's equilibria with its two neighbouring solids. In rev-vdW-DF2's tests of this slab with Cl, CO and an adatom, a finer k-mesh than the energies' moved an energy of adsorption by up to 0.008 eV (0.5%), a wider cell (where the site was the same) by 0.005 eV (0.3%), and more held layers by 0.01 eV (0.7%), where the percentages are of those energies' mean size. The clean slab has no moment in rev-vdW-DF2, but r²SCAN+rVV10 has a magnetic state that is 20 meV an atom lower, which isn't used.", "method": "Plane-wave PAW DFT in our DFT code. rev-vdW-DF2 made the structures and vibrations, from starts that learned potentials proposed, and r²SCAN+rVV10, optB88-vdW and RPBE are single points on those structures. optB88-vdW is close kin to rev-vdW-DF2, so their agreement shows little. RPBE has no dispersion, so it binds large fragments too weakly, to the slab and to each other. A star marks what is adsorbed. Energies are electronic, with no zero-point energy unless they say so. PET-MAD ran with D3 dispersion. The slab is Co64Si64, with its lowest 64 atoms held, in a cell of 1.56 nm² by 27.5 Å, with a dipole correction. Its k-mesh is 2×2 shifted for structures and 2×2 shifted for energies, which are extrapolated from a Gaussian smearing of 0.2 eV. Each energy had a search for lower electronic states. rev-vdW-DF2's also tested for a magnet, and the other methods have spin only where it found one. In a bond or a structure the slab's atoms are marked (s) and the layer's (l), and z is from the slab's highest atom under the layer alone. Atoms count as bonded within 1.22 times the sum of their covalent radii plus 0.1 Å, and hollows of different stacking aren't told apart. Wavenumbers are with the slab held still, so by the reduced mass the stretch of a bond to one of its atoms is too low, by up to about half where that atom is much the lighter. The layer is held still too, so the stretch of a heavy atom's bond to one of its light atoms can be several times too low. The layer's copies are spectators, and whatever the equation names is added to them. Every structure has that same count, which stay whole on the slab but are arranged anew, and its energy is taken against the layer alone, as its own search arranged it, which needn't be the lowest way. What is added can squeeze the spectators into the rest of a small cell, which can cost more than on a wide face at this coverage. Only a metal atom that is added, bare or in a complex, may bond to spectators, and not if one of its ligands is their like. Any other bond to one counts as another species, and so as another step. Whether such a layer would form, or last at a process's temperature, isn't tested here.", "the_layer_alone_in_rev-vdW-DF2": {"copies_by_their_bonds": {"N to 1 Co; N to 1 Si": 2}}, "known_errors": ["Against 9 binding energies of H, O and small molecules on Ru, Rh and Ir, derived from measurements, the mean absolute error was 0.33 eV (29% of the mean size) in rev-vdW-DF2, 0.49 (43%) in r²SCAN+rVV10, 0.33 (29%) in optB88-vdW and 0.29 (25%) in RPBE. In rev-vdW-DF2, all of them were too strong. RPBE's error is mostly that of NH₃ and two alkanes, which it binds too weakly or not at all. In rev-vdW-DF2, 7 differences between them of over 0.2 eV (0.61 on average) were 25% off, and 100% had the right sign. So rev-vdW-DF2 missed our pass mark (0.2 eV and 25%, with differences under 50% off and 85% right in sign). Trends between faces are barely tested. No measured case had a halogen, a precursor or a large ligand, or was on Mo or a compound.", "That check is of clean faces. Among spectators only two values were checked, water's binding among O on Ru and CO's barrier to burning among O on Rh (with 0.44 of a layer, against the measured 0.5), and the mean absolute error was 0.18 eV (20% of the mean size) in rev-vdW-DF2, 0.33 (37%) in r²SCAN+rVV10, 0.18 (21%) in optB88-vdW and 0.27 (30%) in RPBE. These are too few for a pass.", "A lower arrangement may exist. A fragment that is no step's reactant has seldom had such a start.", "Of 161 random states and tops on covered faces, a search twice as long from another seed found one lower by over 0.1 eV for 29 (18%), by 1.12 eV at most, and only a higher one for 25. It found one for 1 of the 2 that had none.", "In 14 random cases with no spin in the narrower cells, VASP's r²SCAN+rVV10 gave the saddles' heights over their two ends within 0.008 eV of this program's on average (1.0% of their mean size), and 0.04 eV at worst."], "search": "The learned potential PET-MAD relaxed 56 starts, and then 32 changes to the lowest. The starts brought the free molecule down onto the layer or into a hole in it, or took its poses from the clean face, so a lower form may lie behind a barrier. Some were set aside, as it broke up (9 starts). Another learned potential relaxed the lowest again. DFT relaxed 5 of the proposed structures.", "reaction": "SiH2Cl2(g) → SiH2Cl2*", "its_energy_eV": {"covered": {"rev-vdW-DF2": -1.78, "r²SCAN+rVV10": -2.03, "optB88-vdW": -1.77, "RPBE": -0.2, "range": "1.83 eV, 127% of their mean size (0.26 eV without RPBE)", "signs": "agree"}}, "entrance": "PET-MAD pressed the molecule through the layer onto the slab and lifted it off in several ways, and DFT relaxed only the highest point of the lowest one or two, with the height of its centre held and springs that keep its bonds from stretching far, which can raise it. A point whose layer then moved by over 0.8 Å is passed over, so the easiest way in may be lower. It lay 6.2 Å from the slab, and at -0.10 eV against the free molecule in rev-vdW-DF2. So no clear barrier over the gas was seen, but the potential may hide one further in. The layer moved by up to 0.6 Å in that relaxation, so a point further in may lie higher.", "in_rev-vdW-DF2": {"bonded": "Si to 1 Co; H to 1 Co; Cl to 1 Co", "bonds_to_the_slab_Å": {"Si2–Co(s)": [2.18], "H3–Co(s)": [1.53], "Cl5–Co(s)": [2.35]}, "own_bonds_Å": {"Cl1–Si2": 2.13, "Si2–H3": 1.86, "Si2–H4": 1.49, "Si2–Cl5": 2.29}, "bader_charge_e": -0.36, "bader_charges_e": {"Cl1": -0.75, "Si2": 1.97, "H3": -0.27, "H4": -0.64, "Cl5": -0.66}, "work_function_eV": {"the_layer_alone": 3.44, "with_it": 3.75}, "wavenumbers_cm-1": "65 88 100 142 182 208 279 328 460 498 680 776 784 1805 2125", "to_the_nearest_spectators_Å": ["Cl1–H(l) 2.60", "Cl1–H(l) 2.71"], "structure_Å": "Cl1 0.00 0.00 3.43; Si2 -1.26 0.80 1.91; H3 -0.02 2.07 1.32; H4 -2.10 1.73 2.73; Cl5 -2.74 -0.94 2.01; Co(s) -0.47 1.47 -0.02; Co(s) -3.52 -1.56 -0.12; H(l) 2.47 -0.81 3.21; H(l) 1.35 2.33 3.14"}, "notes": ["So that value says nothing of the layer's effect, and isn't given."], "doubts": ["Some of these results are doubtful; see the notes after them."], "notes_on_the_results": {"doubts": ["On PET-MAD 9 of 56 starts of SiH2Cl2* broke up, so it may split where it reaches the slab, as most of those starts put it in a ready hole in the layer. Its state is only the lowest that stayed whole."]}, "run_times": ["a search for a fragment's layers with the learned potential PET-MAD (236 atoms): 4,004 s on 16 vCPUs (AMD EPYC).", "anneals by molecular dynamics, and relaxations with a learned potential, and not DFT (182 atoms): 47 s on one shared H100.", "relaxations with a learned potential, and not DFT, 2 runs (182 to 187 atoms): 3 s each on one shared H100.", "rev-vdW-DF2 relaxation of a slab in our DFT code, 9 runs (182 to 187 atoms): 201 to 1,009 s each on 16 vCPUs (AMD EPYC, Intel Xeon).", "rev-vdW-DF2 single point on a slab in our DFT code, with a search for lower electronic states, 7 runs (182 to 187 atoms): 48 to 4,195 s each on 16 vCPUs (AMD EPYC, Intel Xeon).", "a search for a fragment's poses with the learned potential PET-MAD (133 atoms): 1,184 s on 16 vCPUs (AMD EPYC).", "a search for a fragment's poses among spectators with the learned potential PET-MAD (187 atoms): 2,795 s on 16 vCPUs (AMD EPYC).", "r²SCAN+rVV10 single point on a slab in our DFT code, with a search for lower electronic states, 4 runs (182 to 187 atoms): 302 to 545 s each on 16 vCPUs (AMD EPYC, Intel Xeon).", "optB88-vdW single point on a slab in our DFT code, with a search for lower electronic states, 4 runs (182 to 187 atoms): 57 to 98 s each on 16 vCPUs (AMD EPYC).", "RPBE single point on a slab in our DFT code, with a search for lower electronic states, 4 runs (182 to 187 atoms): 58 to 115 s each on 16 vCPUs (AMD EPYC, Intel Xeon).", "rev-vdW-DF2 force constants of an adsorbate by finite differences in our DFT code (187 atoms): 1,702 s on 16 vCPUs (Intel Xeon).", "rev-vdW-DF2 relaxation with a molecule's height held in our DFT code, with the learned potential PET-MAD choosing the steps, 2 runs (187 atoms): 251 to 497 s each on 16 vCPUs (AMD EPYC)."]}